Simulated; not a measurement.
{"formula": "HfO2", "space_group": "Pca2_1", "property": "point defect", "of": {"defect": "F on O's site", "site": ["O", "4a", 0.133, 0.43, 0.3602]}, "method": {"name": "DD-RSH-CAM supercell at one k-point, with the atoms relaxed from where r²SCAN left them after a search in PBEsol, and corrected for its size, with r²SCAN's changes of energy in a larger supercell of 192 atoms", "program": "VASP 6.6.1, with our DFT code for the band gap and the permittivities, and pydefect 0.10.1 for the correction", "known_error": "Seventeen donors' levels were 0.19 eV from measured ones on average, but the six deeper than 0.1 eV were 0.4 off and the worst 1.7; those tests had no larger supercell and no relaxation in the hybrid."}, "notes": ["VASP then relaxed the perfect cell and four of the defect's structures in DD-RSH-CAM, on the same lattice. The perfect cell's atoms moved by up to 0.05 Å, which gained 0.15 eV, and the defect's structures were given the same moves beforehand. The valence-band top is the perfect cell's highest level, moved by r²SCAN's step from its k-point to the true top. The gap of 7.19 eV is DD-RSH-CAM's by our DFT code on r²SCAN's structure, plus the 0.07 eV by which relaxing widened it at the cell's k-point. These values leave out spin–orbit coupling, which narrows the ground state's gap by 0.05 eV. DD-RSH-CAM's share of exact exchange falls from 100% at short range to 21% at long range, which is the inverse of the crystal's electronic permittivity, and is half way between at 0.3 Å. Where a band edge is made of d levels whose shell isn't full, DD-RSH-CAM's gap can be far too wide: by 1 to 3 eV in the monoxides from MnO to NiO (Liu et al., 2020, J. Phys.: Condens. Matter 32, 015502). In our tests it is 0.7 eV too wide in TiO₂, whose shell is empty, and in LiCoO₂, whose cobalt has no moment, it is 6.5 eV where HSE06 gives 4.2.", "Only the nearest neighbours are listed, so longer bonds may be left out. An element's sites are numbered in the order in which the structure lists them.", "The remaining notes are on the crystal's structure and ground state.", "The gap in r²SCAN is typically 20 to 30% too narrow, by our tests."], "structure": {"cell": {"a": 5.247, "b": 5.031, "c": 5.06}, "sites": [["Hf", "4a", 0.0325, 0.233, 0], ["O", "4a", 0.133, 0.43, 0.3602], ["O", "4a", 0.2321, 0.9611, 0.7499]], "relaxed_in": "r²SCAN", "starting_structure": "a calculated one from the Materials Project"}, "values": {"host_band_gap_eV": 7.19, "stable_charges": [1, -1], "further_charges_may_be_stable": true, "transition_levels": [{"charges": "+1/-1", "above_valence_band_eV": 6.22, "below_conduction_band_eV": 0.97}]}, "ground_state": {"method": "r²SCAN", "program": "our DFT code", "energy_above_hull_meV_per_atom": 20, "magnetic_order": "none"}, "notes_on_the_results": {"notes": ["Charges from +1 to −1 were calculated, in a supercell of 96 atoms whose images lie 10.5 Å apart. There, at one mean-value k-point, away from Γ, VASP relaxed 27 defect structures with PBEsol, and then, with r²SCAN, the best at each charge that the defect held. A relaxation stops, often at its first step in the second functional, once it is predicted to gain under 4 meV more in the first or 8 meV in the second, and that gain is counted. One that runs out of steps may have up to 50 meV left. The size correction (after Kumagai and Oba) uses a static permittivity of 19 to 24 by axis. Each of two sites of O had its own search through the charges. The numbers here are for the site O1, on which the defect costs least in r²SCAN, to within 0.05 eV, at a charge of 0.", "With r²SCAN, VASP also relaxed the states that are stable or nearly so in a larger supercell, of 192 atoms whose images lie 14.3 Å apart, and corrected them likewise. That changed their energies by 0.00 eV at +1, 0.00 eV at 0 and +0.01 eV at −1. DD-RSH-CAM wasn't run in that cell, and its energies at those charges are given the same changes.", "As the Fermi level rises through the gap, the defect's charge goes from +1 to −1. (+1/−1) lies 6.22 eV above the valence-band top and 0.97 eV below the conduction-band bottom. It takes more than one electron at once, but there the charge 0 lies 0.05 eV higher, so near that a negative U isn't shown.", "Counting from the valence-band top, the study from r²SCAN's energies, in HSE06's gap of 6.1 eV, has (+1/0) at 5.41 eV; (0/−1) unsettled at 5.44 eV. That puts (+1/0) 0.68 eV below HSE06's conduction-band bottom. That study's energy at a charge of 0 isn't plain r²SCAN's, whose self-interaction tends to spread a carrier. The trapped electron's energy is taken from its orbital, as calculated in the same structure without that carrier.", "At a charge of +1, it has 3 Hf at 2.13 to 2.32 Å and 1 O at 2.48 Å, where O had 3 Hf at 2.03 to 2.14 Å and 1 O at 2.52 Å. At a charge of −1, it has 3 Hf at 2.13 to 2.47 Å and 3 O at 2.44 to 2.55 Å, where O had 3 Hf at 2.03 to 2.14 Å and 1 O at 2.70 Å, and lies 0.6 Å off the site.", "The defect's own relaxation in DD-RSH-CAM gained 0.01 eV at +1, 0.03 eV at 0 and 0.06 eV at −1. With self-interaction taken out, the study in r²SCAN traps an electron 0.68 eV from the conduction-band bottom, at a charge of 0. Methods can differ by half an eV or more on such a carrier, even on one structure.", "The following capture's numbers are only for information, and aren't settled, since one of its two states isn't counted as stable. At a charge of −1 the defect can capture a hole from the valence-band top, which frees 6.17 eV. The atoms then move, by 6.9 amu^½ Å in mass-weighted distance, and give 1.24 eV to phonons, so the emission peaks at 4.93 eV. Of that relaxation, 0.31 eV is the correction for the cell's size, mostly for the ions' polarisation beyond it. The motion and its forces are only those within the cell. By the forces that set off that motion, the phonons' mean energy is 49 meV, and so the Huang–Rhys factor is 25. That makes the band 0.58 eV wide at half its height in the cold, and 0.68 eV at 300 K. The two states' parabolas cross 4.9 eV up, which is the classical barrier to capture without light. Any error in DD-RSH-CAM's gap passes into these energies. This capture is at the level (0/−1), 6.17 eV above the valence-band top and 1.02 eV below the conduction-band bottom. That isn't among the levels above, since the state at a charge of 0 misses being stable by 0.05 eV where it comes nearest. In that state, with one unpaired electron and 71% of the atoms' spin on two Hf, it has 3 Hf at 2.19 to 2.30 Å and 2 O at 2.49 to 2.58 Å, where O had 3 Hf at 2.03 to 2.14 Å and 2 O at 2.52 to 2.70 Å.", "The levels on the other site are only for information, and are from r²SCAN's energies in the first supercell, counted from HSE06's valence-band top. On O2 it costs 0.40 eV more in mid-gap, and has (+1/−1) at 5.27 eV.", "The remaining notes are on the crystal's structure and ground state.", "The crystal lies 20 meV per atom above another structure of this formula, a measured one (COD 1528988) in space group P2_1/c."]}, "run_times": {"this_property": ["Our DFT code, r²SCAN DFPT permittivity and Born charges with their ground state (12 atoms, 96 k-points, further k-points of its own for the field's response): 10 s on 16 vCPUs (AMD EPYC).", "Our DFT code, RPA@r²SCAN dielectric matrix at one q-point with its ground state (12 atoms, 4 k-points, 1,199 empty bands, 150 eV screening cutoff): 20 s on 16 vCPUs (AMD EPYC).", "Our DFT code, DD-RSH-CAM single point (12 atoms, 36 k-points): 30 s on 16 vCPUs (AMD EPYC).", "Our DFT code, DD-RSH-CAM's screened stand-in single point with band energies (12 atoms, 36 k-points, bands at 10 k-points): 87 s on 16 vCPUs (AMD EPYC).", "Our DFT code, r²SCAN single point (12 atoms, 96 k-points): 13 s on 4 vCPUs (AMD EPYC).", "Our DFT code, HSE06 single point with band energies (12 atoms, 36 k-points, bands at 10 k-points): 60 s on 16 vCPUs (AMD EPYC).", "Our DFT code, r²SCAN single point with band energies (12 atoms, 128 k-points, bands at 4 k-points): 17 s on 4 vCPUs (AMD EPYC).", "Our DFT code, r²SCAN DFPT Γ-point phonons, permittivity and Born charges with their ground state (12 atoms, 96 k-points, further k-points of its own for the field's response): 32 s on 16 vCPUs (AMD EPYC).", "pydefect, finite-size charge corrections, 39 runs: 2 to 4 s each on 4 vCPUs, summing to 91 s.", "Its runs, timed or not, include those on the perfect crystal, and the semilocal search for the defect's structures."]}}